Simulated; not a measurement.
{"formula": "ZnTa2O6", "space_group": "P4_2/mnm", "property": "core-level binding energy in X-ray photoemission", "of": {"line": "Ta 4f7/2"}, "method": {"name": "HSE06 without the valence electrons' spin–orbit coupling, with a core electron taken out of one atom in a supercell of 72 atoms, and the valence electrons relaxed (ΔSCF)", "program": "dft", "known_error": "In our tests without moments, this calculation in HSE06 put 15 measured lines of elements past Ti too low by 0.4 to 2.8 eV, so only differences between one element's crystals should be set against measurements."}, "notes": ["The hole leaves the supercell charged. The DFT code adds 0.43 eV for its periodic images, with the electrons' permittivity of 5.0 to 5.3 that it gives in r²SCAN.", "Counted from the valence band's top, an energy tells as much of that top as of the atom's charge, and a spectrum that is counted from the Fermi level would lie higher.", "By the DFT code's own estimate, its PAW data for the atom with the hole could move these energies by up to 0.25 eV.", "The energies are the calculation's own, with no measured line to set their scale. In the supercell, the DFT code's search for a lower state of the electrons was off. Satellites, vibrations and surfaces are left out.", "The remaining notes are on the crystal's structure and ground state.", "In a wide-gap oxide of Ti, V, Nb, Ta, Mo or W, the gap in r²SCAN is typically 0 to 15% below the measured edge of absorption, by our tests."], "structure": {"cell": {"a": 4.739, "c": 9.189}, "sites": [["Zn", "2a", 0, 0, 0], ["Ta", "4e", 0, 0, 0.332], ["O", "4f", 0.3109, 0.3109, 0], ["O", "8j", 0.2957, 0.2957, 0.323]], "relaxed_in": "r²SCAN", "starting_structure": "a calculated one from the Materials Cloud three-dimensional crystals database, as copied in the data set Massive Atomic Diversity"}, "values": {"binding_energy_from_the_valence_band_top_eV": 23.06, "counted_from": "the valence band's top"}, "ground_state": {"method": "r²SCAN", "program": "dft", "energy_above_hull_meV_per_atom": 7, "magnetic_order": "none"}, "notes_on_the_results": {"notes": ["The same calculation in plain r²SCAN gives 24.14 eV. Part of that difference is the core's own, and alike in all of the element's crystals.", "The remaining notes are on the crystal's structure and ground state.", "The crystal lies 7 meV per atom above another structure of this formula, a measured one (COD 2002311) in space group Pbcn."]}, "run_times": {"this_property": ["HSE06 single point (18 atoms, 36 k-points): 27 s on 16 vCPUs (AMD EPYC).", "r²SCAN DFPT permittivity and Born charges with their ground state (18 atoms, 75 k-points, 144-point k-mesh for the field's response in a reduced basis): 33 s on 16 vCPUs (AMD EPYC).", "pydefect, image-charge correction: 2 s on 4 vCPUs (Intel Xeon).", "HSE06 ΔSCF core-level binding energy from a ground state and a spin-polarised core-hole run (72 atoms, 9 k-points): 22 min on 16 vCPUs (AMD EPYC).", "r²SCAN single point (18 atoms, 36 k-points): 8 s on 4 vCPUs (Intel Xeon).", "r²SCAN ΔSCF core-level binding energy from a ground state and a spin-polarised core-hole run (72 atoms, 9 k-points): 99 s on 16 vCPUs (Intel Xeon).", "Together these used 6.5 vCPU-hours."]}}